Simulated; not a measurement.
{"formula": "Sc2Se", "space_group": "Pnma", "property": "magnetic moments under pressure", "method": {"name": "r²SCAN, from cells of slightly less and more volume with the shape and atoms relaxed, at 0 K", "program": "dft", "known_error": "In our tests of r²SCAN on three strongly magnetic metals, the net moment's fall with pressure was within 12% of the measured one in two of them, but three times too small in YFe₂, and in 29 crystals whose d ln m/d ln V was 1 or more, another meta-GGA found no magnetic order in half, and typically differed by a factor of two in the rest."}, "caution": "Some of these results are doubtful; see the notes after them.", "structure": {"cell": {"a": 7.28, "b": 3.571, "c": 9.453}, "sites": [["Sc", "4c", 0.0106, 0.25, 0.174], ["Sc", "4c", 0.3365, 0.25, 0.9484], ["Se", "4c", 0.1934, 0.25, 0.6707]], "relaxed_in": "r²SCAN", "starting_structure": "a calculated one from the Alexandria database"}, "values": {"log_moment_slope_with_log_volume": null, "hydrostatic_bulk_modulus_GPa": null}, "ground_state": {"method": "r²SCAN", "program": "dft", "energy_above_hull_meV_per_atom": 89, "magnetic_order": "ferromagnetic", "kind_of_order_is_decided_in_this_method": false}, "notes_on_the_results": {"notes": ["Under pressure the cell's shape doesn't follow smoothly, so the numbers that follow may be far off, and don't count as results. With 2% less and more volume (steps of 0.02 in ln V), and the shape and atoms relaxed, in the same magnetic order, the pressure changes by +1.90 and −1.74 GPa, which is a bulk modulus of 90.9 GPa. Each 1% of volume changes a by 0.36%, b by 0.52% and c by 0.13%. The integral of the spin density's size, which is 0.23 μB per atom, changes by −5.10% when squeezed and by +4.13% when stretched, so d ln m/d ln V is 2.31. The net moment changes by −0.034 and +0.027 μB per formula unit.", "Its elastic constants didn't settle whether the structure is mechanically stable, and these results are for it with its symmetry kept.", "The remaining notes are on the crystal's structure and ground state.", "Another structure of this formula, one built by analogy with a form of Sc₂Te, in space group Pnma too but with its atoms arranged differently, lies 63 meV per atom below the crystal.", "The magnetic order is undecided, since the lowest states are too close to rank with confidence. DFT often gives a metal weak moments that the real one lacks, so this one's may not be real."]}, "run_times": {"this_property": ["r²SCAN relaxation in a fixed cell, 8 runs (12 atoms, 360 k-points, spin-polarised): from 58 s to 3.7 min (both of those: 4 steps) on 16 vCPUs, summing to 18 min."]}}